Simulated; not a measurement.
{"formula": "La2Co3RuGe4", "space_group": "P-4m2", "property": "relaxed structure and formation energy", "method": {"name": "r²SCAN", "program": "dft", "known_error": "On magnetic metals in our tests, it missed measured formation enthalpies by 0.08 eV per atom and volumes by 2% on average. Its competing phases and elements may have used any of our builds. Put on one zero, their energies agreed within 0.13 meV per atom in nine of ten, but about one magnetic run in fifty ended in another state."}, "notes": ["A learned potential took the relaxation's first steps, and DFT finished it. No distortion of lower symmetry was looked for, except any that an order of spins or orbitals brings, so the crystal may be unstable against one.", "The hull is built from a list of measured and predicted phases of these elements, in the same method. Most of those were relaxed by a learned potential and then loosely by DFT, which in a few left the potential's cell as it was.", "In our tests the cohesive energies of 22 transition metals missed by 0.4 eV per atom on average, and a compound carries its elements' errors in proportion.", "The states at the Fermi level are averaged over about 0.1 eV.", "A label such as Co1 counts that element's sites, in the structure's order.", "Our list of phases has no other structure of this formula, so none was compared.", "r²SCAN puts the magnetic metals Cr, Fe and Co too low in energy beside many of their compounds, so one that has been made can seem unstable, most of all where that element is among its competing phases. In our tests, the formation energies of CoSb, Co₂P, Zr₂Co, HfCo₂, FeGe, FeSi and Cr₃Si lay about 0.1 to 0.2 eV per atom above measured ones, but those of Pt's alloys with Cr or Fe (CrPt₃, FePt, FePt₃ and Fe₃Pt) lay about as far below.", "r²SCAN can give a metal moments that are too large, or that the real one lacks, and can choose the wrong order."], "caution": "Some of these results are doubtful; see the notes after them.", "structure": {"cell": {"a": 4.151, "c": 10.248}, "sites": [["La", "2g", 0, 0.5, 0.2445], ["Co", "1a", 0, 0, 0], ["Co", "1b", 0.5, 0.5, 0], ["Co", "1c", 0.5, 0.5, 0.5], ["Ru", "1d", 0, 0, 0.5], ["Ge", "2g", 0, 0.5, 0.616], ["Ge", "2g", 0, 0.5, 0.8896]], "relaxed_in": "r²SCAN", "before_relaxation": {"source": "a calculated one, made by putting other elements into a structure from the Materials Project or the Crystallography Open Database and relaxing it with the learned potential PET-OMat", "space_group": "P-4m2", "cell": {"a": 4.169, "c": 10.232}, "sites": [["La", "2g", 0, 0.5, 0.2447], ["Co", "1a", 0, 0, 0], ["Co", "1b", 0.5, 0.5, 0], ["Co", "1c", 0.5, 0.5, 0.5], ["Ru", "1d", 0, 0, 0.5], ["Ge", "2g", 0, 0.5, 0.619], ["Ge", "2g", 0, 0.5, 0.8901]]}}, "values": {"formation_energy_eV_per_atom": -0.575, "energy_above_hull_meV_per_atom": 12, "cohesive_energy_eV_per_atom": 4.96, "band_gap_eV": 0.0, "states_at_fermi_level_per_eV_per_atom": 0.56, "unenhanced_sommerfeld_coefficient_mJ_per_K2_per_mol_of_atoms": 1.32, "density_g_per_cm3": 7.96, "volume_Å3_per_atom": 17.66, "magnetic_order": "antiferromagnetic", "kind_of_order_is_decided_in_this_method": true, "net_moment_μB_per_formula_unit": 0.0, "dimensions_of_bonding": 3, "is_polar": false, "nearest_neighbours_Å": {"Co–Ge": 2.36, "Ru–Ge": 2.39, "La–Ge": 3.24}, "neighbours": {"La": "8 Ge (4 at 3.24 and 4 at 3.27 Å), 6 Co (4 at 3.25 and 2 at 3.34 Å) and 2 Ru at 3.34 Å [1 more Ge at 3.64 Å]", "Co1 and Co2": "4 Ge at 2.36 Å, 4 Co at 2.94 Å and 4 La at 3.25 Å", "Co3": "4 Ge at 2.39 Å, 4 Ru at 2.94 Å and 4 La at 3.34 Å", "Ru": "4 Ge at 2.39 Å, 4 Co at 2.94 Å and 4 La at 3.34 Å", "Ge1": "2 Co at 2.39 Å, 2 Ru at 2.39 Å, 1 Ge at 2.80 Å and 4 La at 3.27 Å [1 more La at 3.81 Å]", "Ge2": "4 Co at 2.36 Å, 1 Ge at 2.80 Å and 4 La at 3.24 Å [1 more La at 3.64 Å]"}, "lowest_mixture_of_other_formulas": [{"formula": "LaCo2Ge2", "space_group": "I4/mmm", "share_of_atoms": 0.75, "formation_energy_eV_per_atom": -0.537, "structure_is_from": "the Materials Project"}, {"formula": "LaRu2Ge2", "space_group": "I4/mmm", "share_of_atoms": 0.25, "formation_energy_eV_per_atom": -0.738, "structure_is_from": "the Materials Project"}], "energy_above_that_mixture_meV_per_atom": 12}, "notes_on_the_results": {"notes": ["The formation energy is relative to double hcp La, ferromagnetic fcc Co (lower in r²SCAN than its usual form), hcp Ru and diamond Ge.", "In its magnetic order, a distortion strains the crystal by up to 0.6%, which is averaged out in the structure that is given."]}, "run_times": {"relaxation_and_ground_state": ["The learned potential PET-OMat, first guess at the structure, which DFT may not use (10 atoms): 7 s on 4 vCPUs (Intel Xeon).", "r²SCAN single point, 16 runs: from 12 s (10 atoms, 216 k-points, spin-polarised, light settings) to 12 min (20 atoms, 128 k-points, spin-polarised, light settings) on 4 vCPUs, summing to 30 min.", "r²SCAN single point, 3 runs (spin-polarised): from 18 s (20 atoms, 108 k-points, light settings) to 96 s (40 atoms, 64 k-points, light settings) on 16 vCPUs, summing to 2.6 min.", "r²SCAN relaxation, 3 runs (spin-polarised): from 1.8 min (10 atoms, 256 k-points, 2 steps) to 4.9 min (10 atoms, 256 k-points, 5 steps) on 4 vCPUs, summing to 11 min.", "r²SCAN relaxation (40 atoms, 64 k-points, spin-polarised, 5 steps): 10 s on one H100 GPU.", "r²SCAN single point with band energies (20 atoms, 280 k-points, bands at 150 k-points, spin-polarised): 72 s on 16 vCPUs (AMD EPYC).", "Together these used 3.8 vCPU-hours and 10 s of an H100."]}}